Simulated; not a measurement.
{"formula": "K3Pr2YS6", "space_group": "C2/m", "property": "relaxed structure and formation energy", "method": {"name": "r²SCAN+rVV10", "program": "our DFT code"}, "notes": ["A learned potential took the relaxation's first steps, and DFT finished it. No distortion of lower symmetry was looked for, except any that an order of spins or orbitals brings, so the crystal may be unstable against one.", "The hull is built from a list of measured and predicted phases of these elements, in the same method. Most of those were relaxed by a learned potential and then loosely by DFT, which in a few left the potential's cell as it was.", "A label such as K1 counts that element's sites, in the structure's order.", "The formation energy is relative to bcc K, double hcp Pr, hcp Y (ferromagnetic in r²SCAN+rVV10, unlike the real metal; the moments lower that metal by about 40 meV per Y atom) and orthorhombic S₈.", "Our list of phases has no other structure of this formula, so none was compared.", "Pr is calculated as trivalent, with its 4f electrons held in the core, so their moment and levels are left out. Its PAW file is pslibrary's, regenerated with an added f projector that was set by agreement with VASP.", "Holding 4f in the core leaves false steps in formation energy from one lanthanide to the next. The energy above the hull mostly cancels these steps. A frozen 4f shell overstates the lanthanides' contraction. In our r²SCAN tests against measured cells, insulators' volumes were typically 2% too large with Pr or Nd and 1 to 2% too small with Dy to Tm, against 0.5% too large with Y, La or Lu.", "The gap in r²SCAN+rVV10 is usually too narrow, but the 4f levels that are left out, above all Pr's and Tb's, can really lie inside a wide gap, and make the real one narrower still."], "structure": {"cell": {"a": 7.183, "b": 12.442, "c": 7.67, "beta": 108.21}, "sites": [["K", "2a", 0, 0, 0], ["K", "4g", 0, 0.3321, 0], ["Pr", "4h", 0, 0.1665, 0.5], ["Y", "2d", 0, 0.5, 0.5], ["S", "4i", 0.247, 0, 0.7097], ["S", "8j", 0.2315, 0.3384, 0.7097]], "relaxed_in": "r²SCAN+rVV10", "before_relaxation": {"source": "a calculated one from the Alexandria database", "space_group": "C2/m", "cell": {"a": 7.228, "b": 12.519, "c": 7.78, "beta": 108.06}, "sites": [["K", "2a", 0, 0, 0], ["K", "4g", 0, 0.3326, 0], ["Pr", "4h", 0, 0.1665, 0.5], ["Y", "2d", 0, 0.5, 0.5], ["S", "4i", 0.2451, 0, 0.7062], ["S", "8j", 0.2308, 0.3381, 0.7065]]}}, "values": {"formation_energy_eV_per_atom": -2.153, "energy_above_hull_meV_per_atom": 5, "band_gap_eV": 2.57, "gap_is_direct": false, "least_direct_gap_eV": 2.85, "density_g_per_cm3": 3.47, "volume_Å3_per_atom": 27.13, "magnetic_order_without_4f_moments": "none", "dimensions_of_bonding": 3, "is_polar": false, "nearest_neighbours_Å": {"Y–S": 2.78, "Pr–S": 2.87, "K–S": 3.17}, "neighbours": {"K1": "6 S (4 at 3.17 and 2 at 3.25 Å) [KS₆ octahedron, angles 79 to 101°]", "K2": "6 S (2 at 3.17, 2 at 3.18 and 2 at 3.24 Å) [KS₆ octahedron, angles 79 to 100°]", "Pr": "6 S at 2.87 Å [PrS₆ octahedron, angles 84 to 94°]", "Y": "6 S at 2.78 Å [YS₆ octahedron]", "S1": "1 Y at 2.78 Å, 2 Pr at 2.87 Å and 3 K (2 at 3.18 and 1 at 3.25 Å)", "S2": "1 Y at 2.78 Å, 2 Pr at 2.87 Å and 3 K (2 at 3.17 and 1 at 3.24 Å)"}, "lowest_mixture_of_other_formulas": [{"formula": "KPrS2", "space_group": "R-3m", "share_of_atoms": 0.667, "formation_energy_eV_per_atom": -2.134, "structure_is_from": "the Materials Project"}, {"formula": "KYS2", "space_group": "R-3m", "share_of_atoms": 0.333, "formation_energy_eV_per_atom": -2.206, "structure_is_from": "the Materials Project"}], "energy_above_that_mixture_meV_per_atom": 5}, "notes_on_the_results": {"notes": ["Through its 6 S, Pr shares edges with 3 Pr and 3 Y. Through its 6 S, Y shares edges with 6 Pr. That count leaves out K.", "No moments survive from a start with parallel spins.", "The band gap is indirect, from Γ to the zone-boundary point k = (0, 1, 0). The least direct gap lies at the zone-boundary point k = (0.5, 0.5, −0.5). Here k is in the reciprocal axes of the conventional cell."], "on_the_method": {"known_error": "On compounds with a large volume per atom in our tests, it missed measured formation enthalpies by 0.06 eV per atom and volumes by 1.7% on average. Its competing phases and elements may have used any of our builds. Put on one zero, their energies agreed within 0.13 meV per atom in nine of ten, but about one magnetic run in fifty ended in another state."}}, "run_times": {"relaxation_and_ground_state": ["The learned potential PET-OMat, first guess at the structure, which DFT may not use (12 atoms): 6 s on 4 vCPUs (Intel Xeon).", "Our DFT code, r²SCAN+rVV10 single point (12 atoms, 30 k-points, spin-polarised): 8 s on 4 vCPUs (AMD EPYC).", "Our DFT code, r²SCAN+rVV10 single point (12 atoms, 120 k-points): 8 s on 16 vCPUs (Intel Xeon).", "Our DFT code, r²SCAN+rVV10 relaxation (12 atoms, 30 k-points, 5 steps): 14 s on 16 vCPUs (Intel Xeon).", "Our DFT code, r²SCAN+rVV10 single point with band energies (12 atoms, 30 k-points, bands at 76 k-points): 19 s on 16 vCPUs (Intel Xeon).", "Our DFT code, r²SCAN+rVV10 single point with band energies (12 atoms, 30 k-points, bands at 18 k-points): 6 s on 4 vCPUs (AMD EPYC).", "Together these used 12 vCPU-minutes."]}}